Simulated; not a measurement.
{"formula": "U2Mo3Si4", "space_group": "P2_1/c", "property": "surface energy and work function", "of": {"face": "(0 0 1)", "terminations": ["Mo, with U at 0.37 Å beneath it as cut", "U, with 2 Si at 0.44 Å beneath it as cut"]}, "method": {"name": "r²SCAN on a slab", "program": "dft", "known_error": "In our r²SCAN tests on four faces of Fe and Ni, work functions were 0.25 to 1.0 eV too low, and Fe's mean surface energy matched measurement; other magnets' are untested."}, "notes": ["The slab was started in the crystal's magnetic order, and no other was tried at the face.", "Its f electrons can settle in other orbitals than the crystal's, which isn't checked directly. In our tests that moved a metal's surface energy by about 0.1 J/m², and made an oxide's far too high.", "The surface stress is rough: in our test on one face of a metal, it went from 0.8 to 1.9 N/m with the mesh and the thickness.", "The moments are sizes, for each element's outermost atoms, however deep those lie. Each is within a sphere whose radius is about 0.4 of its atom's shortest bond, so a change in that bond at the face changes the value by that alone.", "The slab's two sides differ, so its energy and stress are their means, and any pair of numbers is in the order of the terminations.", "The slab is bare and stoichiometric. A learned potential (PET-OMat) chose its cut and starting positions, from which r²SCAN relaxed it, with its middle held. A reconstruction may have been missed, and no other thickness was tried.", "The values leave out spin–orbit coupling.", "The remaining notes are on the crystal's structure and ground state.", "A partly filled 5f shell has several states in r²SCAN, and a calculation can end in one that is up to 0.1 eV per atom above the lowest, with another gap and another ranking of the magnetic orders. In our tests, r²SCAN's volumes for metals with moments on uranium ran from 4% too small to 7% too large.", "DFT can miss strong correlation in the 5f bands of uranium, so the real states at the Fermi level may be quite different.", "r²SCAN can give a metal moments that are too large, or that the real one lacks, and can choose the wrong order."], "caution": "The crystal's structure or ground state is in some doubt; see the notes after the results.", "structure": {"cell": {"a": 6.901, "b": 6.935, "c": 6.729, "beta": 109.41}, "sites": [["U", "4e", 0.3116, 0.1659, 0.4412], ["Mo", "2a", 0, 0, 0], ["Mo", "4e", 0.2569, 0.6648, 0.2464], ["Si", "4e", 0.0036, 0.6332, 0.8689], ["Si", "4e", 0.4079, 0.5435, 0.6265]], "relaxed_in": "r²SCAN", "starting_structure": "a calculated one from the Materials Project", "slab": {"atoms": 36, "thickness_A": 12.7, "surface_cell": {"a": 6.9, "b": 6.93, "gamma": 90.0}}}, "values": {"mean_surface_energy_J_per_m2": 2.08, "work_function_eV": [3.4, 3.26], "mean_tensile_surface_stress_averaged_over_directions_N_per_m": 2.4, "outer_atoms_move_out_from_slab_middle_A": [{"Mo": -0.41}, {"U": 0.02}], "moment_within_spheres_of_topmost_atoms_μB": [{"Mo": 0.19, "U": 2.4}, {"Mo": 0.21, "U": 2.45}], "their_moment_within_spheres_in_the_crystal_μB": [{"Mo": 0.36, "U": 1.97}, {"Mo": 0.14, "U": 1.97}]}, "ground_state": {"method": "r²SCAN", "program": "dft", "energy_above_hull_meV_per_atom": 0, "magnetic_order": "ferromagnetic"}, "notes_on_the_results": {"notes": ["The cut breaks 14.6 Mo–Si (2.56 to 2.70 Å), 12.5 U–Mo (3.18 to 3.27 Å), 12.5 U–Si (2.87 to 3.03 Å), 6.3 U–U (3.36 to 3.56 Å), 4.2 Mo–Mo (3.06 Å) and 4.2 Si–Si (2.51 to 2.57 Å) bonds per nm², for the two new faces together.", "Another cut of this face gives 2.13 J/m².", "Another cut of this face gives 2.07 J/m².", "The remaining notes are on the crystal's structure and ground state.", "The ground state's moments on uranium are the spins alone, without the orbital moments that spin–orbit coupling brings. The real moments on uranium, and their order, may be quite different, and in many such metals they vanish."]}, "run_times": {"this_property": ["The learned potential PET-OMat, first guess at the structure, which DFT may not use (18 atoms): 15 s on 4 vCPUs (AMD EPYC).", "The learned potential PET-OMat, screening and relaxations of candidate slabs, 3 runs (at most 96 atoms): from 48 s (1 face) to 3.7 min (15 faces) on 16 vCPUs (AMD EPYC), summing to 5.8 min.", "r²SCAN relaxation in a fixed cell, 5 runs (spin-polarised, cell with vacuum): from 4.4 min to 12 min (both of those: 36 atoms, 36 k-points, 6 steps) on 16 vCPUs (Intel Xeon), summing to 38 min.", "r²SCAN single point, 9 runs (spin-polarised): from 1.7 min (18 atoms, 720 k-points) to 11 min (72 atoms, 32 k-points, cell with vacuum) on 16 vCPUs (Intel Xeon), summing to 49 min.", "Together these used 25 vCPU-hours.", "These runs were for 5 cuts of its faces together."]}}